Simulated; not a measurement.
{"formula": "Ni2PtAl", "space_group": "P4/mmm", "property": "plasma frequency and Fermi velocity", "method": {"name": "r²SCAN", "program": "The DFT code and BoltzTraP2 26.3.1", "known_error": "In our tests on 28 metals, its plasma frequencies missed the measured ones by 13% in the median and were mostly too high, most of all in the magnets Fe and FeSn, at 1.7 and 2.6 times the measured."}, "notes": ["BoltzTraP2 interpolated the bands from 360 irreducible k-points. The sums over the Fermi surface are at 300 K, without spin–orbit coupling. The plasma frequency is Drude's, unscreened. All electrons are taken to have one mean free path λ, which isn't calculated. Correlations that make electrons heavier are left out.", "These are the figures of the magnetic order that is given, and can change much with that order.", "The remaining notes are on the crystal's structure and ground state.", "r²SCAN can give a metal moments that are too large, or that the real one lacks, and can choose the wrong order."], "values": {"plasma_frequency_eV": 4.31, "rms_fermi_velocity_1e5_m_per_s": 4.47, "resistivity_times_mean_free_path_1e-16_ohm_m2": 13.1, "lowest_plasma_frequency_eV": 4.05, "highest_plasma_frequency_eV": 4.43, "resistivity_times_mean_free_path_along_best_axis_1e-16_ohm_m2": 12.6, "resistivity_times_mean_free_path_along_worst_axis_1e-16_ohm_m2": 14.1, "spin_polarisation_of_current_percent": 3}, "structure": {"cell": {"a": 3.629, "c": 3.74}, "sites": [["Ni", "2e", 0, 0.5, 0.5], ["Pt", "1a", 0, 0, 0], ["Al", "1c", 0.5, 0.5, 0]], "relaxed_in": "r²SCAN", "starting_structure": "a calculated one from the Alexandria database"}, "ground_state": {"method": "r²SCAN", "program": "dft", "energy_above_hull_meV_per_atom": 0, "magnetic_order": "ferromagnetic"}, "notes_on_the_results": {"notes": ["The plasma frequency is 4.43 eV in the ab plane and 4.05 along c, with a root mean square of 4.31.", "The resistivity times λ is 12.6 × 10⁻¹⁶ Ω m² in the ab plane and 14.1 along c, with a harmonic mean of 13.1.", "The mean plasma frequency is 3.10 eV for the majority spin and 2.99 eV for the minority spin, which add in squares. In these sums the two spins have 0.10 and 0.34 states per eV and atom, with root-mean-square velocities of 6.85 and 3.52 × 10⁵ m/s. With one relaxation time, the current's spin polarisation is 3%, in favour of the majority spin."]}, "run_times": {"this_property": ["r²SCAN single point with band energies (4 atoms, 4,056 k-points, bands at 150 k-points, spin-polarised): 27 s on 4 vCPUs (AMD EPYC).", "r²SCAN single point with band energies, 2 runs (4 atoms, 4,056 k-points, spin-polarised): 12 s (bands at 360 k-points) and 13 s (bands at 320 k-points) on 16 vCPUs (AMD EPYC).", "BoltzTraP2, band interpolation and Boltzmann transport, 2 runs (4 atoms, 12 bands): 13 s (150 irreducible k-points) and 14 s (360 irreducible k-points) on 4 vCPUs (AMD EPYC).", "Together these used 10 vCPU-minutes."]}}